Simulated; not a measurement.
{"formula": "Ba2HfSe4", "space_group": "I4/mmm", "property": "refractive index and optical absorption", "method": {"name": "r²SCAN+rVV10 by independent particles, moved to HSE06's gap, without excitons, local fields, phonons or spin–orbit coupling", "program": "dft", "known_error": "In our tests on 54 crystals with direct gaps over 1.2 eV, it missed the refractive index measured below the gap by 3% on average, while Abbe numbers were about a quarter too high, and absorption near the edge was often only half the measured."}, "notes": ["The onsets share the error of HSE06's gap. In our tests on 150 semiconductors to which it gave 1 to 4 eV, HSE06 missed the measured gap by 0.3 eV on average, and was up to about 1 eV too narrow in ionic ones."], "caution": "Some of these results are doubtful; see the notes after them.", "values": {"refractive_index_at_long_wavelengths": 2.67, "electronic_permittivity": 7.1, "refractive_index_at_589_nm": 3.06, "refractive_index_at_589_nm_by_polarisation": {"across c": 3.09, "along c": 3.0}, "birefringence_at_long_wavelengths": 0.072, "birefringence_at_589_nm": 0.09, "abbe_number": null, "onset_of_direct_absorption_at_1_per_μm_eV": 1.47, "onset_above_band_gap_eV": 0.3, "onset_of_direct_absorption_at_10_per_μm_eV": 2.47, "direct_absorption_at_589_nm_per_μm": 1.0, "efficiency_of_an_ideal_solar_cell_0.5_μm_thick_by_direct_absorption_percent": 21.7}, "structure": {"cell": {"a": 5.135, "c": 16.347}, "sites": [["Ba", "4e", 0, 0, 0.3585], ["Hf", "2a", 0, 0, 0], ["Se", "4c", 0, 0.5, 0], ["Se", "4e", 0, 0, 0.1643]], "relaxed_in": "r²SCAN+rVV10", "starting_structure": "a calculated one from the Alexandria database"}, "ground_state": {"method": "r²SCAN+rVV10", "program": "dft", "energy_above_hull_meV_per_atom": 40, "magnetic_order": "none"}, "notes_on_the_results": {"notes": ["Every transition is moved up by 0.38 eV, which makes the least direct gap 1.35 eV, as in HSE06. The band gap in HSE06 is 1.16 eV, and without phonons nothing is absorbed between the two.", "The transition across r²SCAN+rVV10's least direct gap, at Γ, is weak: its Kane energy 2|p|²/m is 0.46 eV, as a mean over polarisations (0.69 across c and 0.00 along c). That is summed over the 3 transitions within about 0.03 eV of the lowest. The first transition at that point whose mean Kane energy is 1 eV or more lies 0.85 eV higher.", "Some polarisation reaches 1 per μm at 1.44 eV, and at 2.31 eV all of them do, a spread of 0.87 eV. By axis, it is first reached at 1.44 eV across c and 2.31 eV along c. In between, the strongest absorption falls back to 1.5 per μm, at 2.14 eV.", "Up to 8 eV, the mean ε₂, smoothed, has peaks of 0.62 at 1.6 eV, 10 at 3.4 eV and 7.4 at 7.0 eV.", "Light of 589 nm lies above the direct gap, so the index there is the real part of a complex one, which we haven't tested and which can change fast with the wavelength. The mean index rises by 0.3530 from 656 to 486 nm, for an Abbe number of 5.8, which doesn't count, since the crystal absorbs at or near those wavelengths.", "Sunlight (AM1.5G) offers 41.8 mA/cm² above the band gap of 1.16 eV, of which a film 500 nm thick on a mirror, with no reflection at its front, absorbs 27.4 by direct transitions. With only the radiative loss of a perfect absorber with that gap, a film's efficiency would be 21.7%.", "Spin–orbit coupling, which is left out, narrows the least direct gap by 0.19 eV, and may move the onsets by as much. The absorption at 589 nm could then be much stronger.", "The remaining notes are on the crystal's structure and ground state.", "At its size, the gap in r²SCAN+rVV10 is typically 20 to 40% too narrow, by our tests, and can be under half the real one."]}, "run_times": {"this_property": ["HSE06 single point with band energies (7 atoms, 64 k-points, bands at 4 k-points): 23 s on 16 vCPUs (AMD EPYC).", "r²SCAN+rVV10 single point with independent-particle optics, 2 runs (7 atoms, 147 k-points): 21 s (1 k-point for the optics, 27 empty bands) and 1.9 min (54 empty bands) on 4 vCPUs (AMD EPYC).", "Together these used 15 vCPU-minutes."]}}